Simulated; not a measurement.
{"formula": "Fe0.75Al0.25BO3", "space_group": "R-3c", "property": "random alloy", "of": {"alloy": "Fe1-xAlxBO3", "x": 0.25}, "method": {"name": "r²SCAN+U (U = 2.5 eV on Fe) on a special quasirandom cell of 80 atoms, at 0 K and without the entropy of mixing; the gap is HSE06's without spin–orbit coupling, from that cell's highest filled level to its lowest empty one", "program": "The DFT code, and icet 4.0 for the arrangement", "known_error": "In our tests on 44 magnetic insulators of 3d metals, HSE06 missed the measured gap, mostly an edge of absorption, by 0.7 eV on average, and was usually too wide."}, "notes": ["The gap is that of one small arrangement, whose outermost levels may lie on a few atoms, so it can differ in a larger cell.", "In our tests two codes' mixing energies differed by up to 1.3 meV per atom, which here would be 0.03 eV in the interaction parameter.", "r²SCAN+U can choose the wrong magnetic order for an end member, or give one to a crystal that really has none.", "The cell holds only 4 Al atoms, so it is a rough stand-in for a random alloy.", "The distances are means over each shared site's 6 nearest atoms."], "values": {"band_gap_eV": 3.74, "mixing_energy_meV_per_atom": 6.8, "interaction_parameter_eV_per_shared_site": 0.182, "formation_energy_eV_per_atom": -2.401, "net_spin_moment_μB_per_atom": 0.0, "mean_sizes_of_spin_moments_in_atomic_spheres_μB": {"Fe": 4.04}, "density_g_per_cm3": 4.08, "volume_Å3_per_atom": 8.74, "volume_above_vegards_law_percent": 0.1, "mean_nearest_neighbour_distances_Å": {"Fe–O": 2.03, "Al–O": 1.94}}, "structure": {"cell": {"a": 4.591, "c": 14.359}, "sites": [[{"Fe": 0.75, "Al": 0.25}, "6b", 0, 0, 0], ["B", "6a", 0, 0, 0.25], ["O", "18e", 0.2998, 0, 0.25]], "relaxed_in": "r²SCAN+U", "starting_structure": "one between the relaxed FeBO3 and AlBO3, both begun in the structure of FeBO3, which is a measured one from the Crystallography Open Database"}, "ground_state": {"method": "r²SCAN+U", "program": "dft", "energy_above_hull_meV_per_atom": 7}, "notes_on_the_results": {"notes": ["The cell's spins were started in the antiferromagnetic order that was found for FeBO3. No other start was tried, so a lower state may exist, and a real alloy's spins may be disordered. The mixing energy is taken from each end member's own lowest state, which for AlBO3 has no moments.", "The structure is the supercell's average, in FeBO3's symmetry, and the atoms lie up to 0.11 Å from its sites. A learned potential took the relaxation's first steps, and DFT finished it.", "The formation energy is relative to Fe's fitted energy, fcc Al, α-rhombohedral B and O₂'s fitted energy."]}, "run_times": {"this_property": ["r²SCAN+U single point, 12 runs: from 4 s (10 atoms, 100 k-points, light settings) to 13 s (20 atoms, 64 k-points, spin-polarised, light settings) on 4 vCPUs, summing to 1.7 min.", "r²SCAN+U relaxation, 2 runs (10 atoms, 100 k-points, spin-polarised): 8 s (6 steps) and 11 s (5 steps) on 4 vCPUs (Intel Xeon).", "r²SCAN+U single point with band energies, 2 runs (10 atoms, 448 k-points, spin-polarised): 5 s (bands at 58 k-points) and 7 s (bands at 139 k-points) on 16 vCPUs (AMD EPYC).", "The learned potential PET-MAD, first guess at the structure, which DFT may not use (10 atoms): 14 s on 4 vCPUs (Intel Xeon).", "r²SCAN single point, 2 runs (10 atoms): 5 s (100 k-points, spin-polarised) and 5 s (675 k-points) on 4 vCPUs (Intel Xeon).", "r²SCAN relaxation (10 atoms, 100 k-points, 5 steps): 6 s on 4 vCPUs (Intel Xeon).", "r²SCAN single point with band energies, 4 runs (10 atoms, 675 k-points): from 6 s (bands at 24 k-points) to 8 s (bands at 91 k-points) on 4 vCPUs (Intel Xeon), summing to 28 s.", "The learned potential PET-OMat, relaxations of the shaken end members, with the choice of their supercell (80 atoms): 27 s on 4 vCPUs (AMD EPYC).", "icet and the learned potential PET-OMat, search for a special quasirandom structure, and its relaxation to start DFT from (80 atoms): 35 s on 4 vCPUs (AMD EPYC).", "r²SCAN+U relaxation (80 atoms, 18 k-points, spin-polarised, 4 steps): 77 s on 16 vCPUs (AMD EPYC).", "r²SCAN+U single point (80 atoms, 60 k-points, spin-polarised): 2.3 min on 16 vCPUs (AMD EPYC).", "r²SCAN+U single point with band energies, 2 runs (80 atoms, 60 k-points, spin-polarised): 2.7 min (bands at 14 k-points) and 3.5 min (bands at 94 k-points) on 16 vCPUs (AMD EPYC).", "HSE06 single point with band energies (80 atoms, 8 k-points, bands at 1 k-point, spin-polarised): 98 s on 32 vCPUs (AMD EPYC).", "Together these used 3.8 vCPU-hours.", "Its runs, timed or not, include those on its pure end members."]}}